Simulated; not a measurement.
{"formula": "ScPtGa4", "space_group": "Cmcm", "property": "relaxed structure and formation energy", "method": {"name": "r²SCAN", "program": "dft", "known_error": "On alloys and other crystals with few anions or none in our tests, it missed measured formation enthalpies by 0.05 eV per atom and volumes by 1.5% on average. Its competing phases and elements may have used any of our builds. Put on one zero, their energies agreed within 0.13 meV per atom in nine of ten, but about one magnetic run in fifty ended in another state."}, "notes": ["The values with spin–orbit coupling rest on a further run, with no atom moved. All the others leave it out.", "The hull is built from a list of measured and predicted phases of these elements, in the same method. Most of those were relaxed by a learned potential and then loosely by DFT, which in a few left the potential's cell as it was.", "In our tests the cohesive energies of 22 transition metals missed by 0.4 eV per atom on average, and a compound carries its elements' errors in proportion.", "The states at the Fermi level are averaged over about 0.1 eV.", "A label such as Ga1 counts that element's sites, in the structure's order.", "The formation energy is relative to hcp Sc (ferromagnetic in r²SCAN, unlike the real metal; the moments lower that metal by about 40 meV per Sc atom), fcc Pt and α-Ga.", "Our list of phases has no other structure of this formula, so none was compared."], "values": {"formation_energy_eV_per_atom": -0.611, "energy_above_hull_meV_per_atom": 56, "cohesive_energy_eV_per_atom": 4.12, "band_gap_eV": 0.0, "states_at_fermi_level_per_eV_per_atom": 0.26, "unenhanced_sommerfeld_coefficient_mJ_per_K2_per_mol_of_atoms": 0.62, "density_g_per_cm3": 8.35, "volume_Å3_per_atom": 17.2, "magnetic_order": "none", "formation_energy_with_spin_orbit_eV_per_atom": -0.605, "band_gap_with_spin_orbit_eV": 0.0, "states_at_fermi_level_with_spin_orbit_per_eV_per_atom": 0.27, "dimensions_of_bonding": 3, "is_polar": false, "nearest_neighbours_Å": {"Pt–Ga": 2.48, "Ga–Ga": 2.62, "Sc–Ga": 2.72}, "neighbours": {"Sc": "11 Ga at 2.72 to 3.28 Å and 2 Pt at 3.03 Å", "Pt": "7 Ga (1 at 2.48, 2 at 2.52 and 4 at 2.57 Å) and 2 Sc at 3.03 Å", "Ga1": "6 Ga (2 at 2.62 and 4 at 2.78 Å) and 4 Sc at 3.28 Å", "Ga2": "1 Pt at 2.48 Å, 1 Sc at 2.72 Å and 8 Ga (4 at 2.78 and 4 at 3.05 Å)", "Ga3": "3 Pt (1 at 2.52 and 2 at 2.57 Å), 6 Ga at 2.62 to 3.10 Å and 3 Sc (2 at 2.95 and 1 at 3.22 Å)"}, "lowest_mixture_of_other_formulas": [{"formula": "ScPt2Ga7", "space_group": "I4/mmm", "share_of_atoms": 0.694, "formation_energy_eV_per_atom": -0.607, "structure_is_by_analogy": true}, {"formula": "Sc3PtGa5", "space_group": "P-62m", "share_of_atoms": 0.25, "formation_energy_eV_per_atom": -0.868, "structure_is_by_analogy": true}, {"formula": "ScGa3", "space_group": "Pm-3m", "share_of_atoms": 0.056, "formation_energy_eV_per_atom": -0.513, "structure_is_from": "the Materials Project"}], "energy_above_that_mixture_meV_per_atom": 56}, "structure": {"cell": {"a": 4.122, "b": 14.848, "c": 6.745}, "sites": [["Sc", "4c", 0, 0.3711, 0.25], ["Pt", "4c", 0, 0.7217, 0.25], ["Ga", "4a", 0, 0, 0], ["Ga", "4c", 0, 0.5545, 0.25], ["Ga", "8f", 0, 0.1749, 0.0463]], "relaxed_in": "r²SCAN", "before_relaxation": {"source": "a calculated one from the Alexandria database", "space_group": "P2_1/m", "cell": {"a": 4.204, "b": 6.734, "c": 7.764, "beta": 105.08}, "sites": [["Sc", "2e", 0.3618, 0.25, 0.7362], ["Pt", "2e", 0.719, 0.25, 0.4399], ["Ga", "2a", 0, 0, 0], ["Ga", "2e", 0.5511, 0.25, 0.1049], ["Ga", "4f", 0.176, 0.0457, 0.3495]]}}, "notes_on_the_results": {"notes": ["DFT reaches this structure both by itself and after a learned potential has taken the relaxation's first steps. No distortion of lower symmetry was looked for, except any that an order of spins or orbitals brings, so the crystal may be unstable against one.", "The crystal's relaxation began in space group P2_1/m with 12 atoms in the primitive cell, and ended within 0.03 Å of the higher symmetry of space group Cmcm.", "No lower state came from starting with parallel or opposed spins."]}, "run_times": {"relaxation_and_ground_state": ["The learned potential PET-MAD, first guess at the structure, which DFT may not use (12 atoms): 12 s on 4 vCPUs (AMD EPYC).", "r²SCAN single point, 9 runs (12 atoms): from 10 s (162 k-points, light settings) to 26 s (162 k-points, spin-polarised, light settings) on 4 vCPUs (AMD EPYC), summing to 2.6 min.", "r²SCAN single point, 5 runs: from 12 s (12 atoms, 480 k-points) to 26 s (24 atoms, 96 k-points, spin-polarised, light settings) on 16 vCPUs (AMD EPYC), summing to 95 s.", "r²SCAN relaxation, 3 runs (12 atoms): from 9 s (72 k-points, 5 steps) to 19 s (480 k-points, 4 steps) on 16 vCPUs (AMD EPYC), summing to 46 s.", "r²SCAN single point with band energies (12 atoms, 240 k-points, bands at 217 k-points): 14 s on 16 vCPUs (AMD EPYC).", "r²SCAN single point with density of states (12 atoms, 135 k-points, 1,080-point k-mesh for the density of states): 12 s on 16 vCPUs (AMD EPYC).", "r²SCAN+SOC single point with density of states (12 atoms, 135 k-points, 1,080-point k-mesh for the density of states): 47 s on 16 vCPUs (AMD EPYC).", "Together these used 68 vCPU-minutes."]}}